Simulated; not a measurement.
{"formula": "Sr2Cu2Au", "space_group": "C2/m", "property": "plasma frequency and Fermi velocity", "method": {"name": "r²SCAN", "program": "The DFT code and BoltzTraP2 26.3.1", "known_error": "In our tests on 28 metals, its plasma frequencies missed the measured ones by 13% in the median and were mostly too high, most of all in the magnets Fe and FeSn, at 1.7 and 2.6 times the measured."}, "notes": ["BoltzTraP2 interpolated the bands from 1713 irreducible k-points. The sums over the Fermi surface are at 300 K, without spin–orbit coupling. The plasma frequency is Drude's, unscreened. All electrons are taken to have one mean free path λ, which isn't calculated. Correlations that make electrons heavier are left out."], "structure": {"cell": {"a": 11.216, "b": 4.453, "c": 11.47, "beta": 116.46}, "sites": [["Sr", "4i", 0.0932, 0, 0.3909], ["Sr", "4i", 0.3027, 0, 0.8602], ["Cu", "4i", 0.0407, 0, 0.9195], ["Cu", "4i", 0.3978, 0, 0.3958], ["Au", "4i", 0.425, 0, 0.1802]], "relaxed_in": "r²SCAN", "starting_structure": "a calculated one from the Alexandria database"}, "values": {"plasma_frequency_eV": 3.42, "rms_fermi_velocity_1e5_m_per_s": 5.12, "resistivity_times_mean_free_path_1e-16_ohm_m2": 23.6, "lowest_plasma_frequency_eV": 3.18, "highest_plasma_frequency_eV": 3.7, "resistivity_times_mean_free_path_along_best_axis_1e-16_ohm_m2": 21.0, "resistivity_times_mean_free_path_along_worst_axis_1e-16_ohm_m2": 27.0}, "ground_state": {"method": "r²SCAN", "program": "dft", "energy_above_hull_meV_per_atom": 65, "magnetic_order": "none"}, "notes_on_the_results": {"notes": ["The plasma frequency is 3.70 eV at 5° from c, 3.36 along b and 3.18 at 5° from the normal to the bc plane, with a root mean square of 3.42. On their own k-mesh, these sums have 0.44 states per eV and atom at the Fermi level.", "The resistivity times λ is 21.0 × 10⁻¹⁶ Ω m² at 8° from c, 23.6 along b and 27.0 at 8° from the normal to the bc plane, with a harmonic mean of 23.6."]}, "run_times": {"this_property": ["r²SCAN single point with band energies, 8 runs (10 atoms, 200 k-points): from 14 s (bands at 112 k-points) to 38 s (bands at 320 k-points) on 16 vCPUs (AMD EPYC), summing to 4.0 min.", "BoltzTraP2, band interpolation and Boltzmann transport, 4 runs (10 atoms, 5 bands): from 4 s (112 irreducible k-points) to 15 s (1,713 irreducible k-points) on 4 vCPUs (AMD EPYC), summing to 28 s.", "Together these used 66 vCPU-minutes."]}}